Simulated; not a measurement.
{"formula": "YNbGe", "space_group": "I4/mmm", "property": "relaxed structure and formation energy", "method": {"name": "r²SCAN", "program": "dft", "known_error": "On alloys and other crystals with few anions or none in our tests, it missed measured formation enthalpies by 0.05 eV per atom and volumes by 1.5% on average. Its competing phases and elements may have used any of our builds. Put on one zero, their energies agreed within 0.13 meV per atom in nine of ten, but about one magnetic run in fifty ended in another state."}, "notes": ["A learned potential took the relaxation's first steps, and DFT finished it. No distortion of lower symmetry was looked for, except any that an order of spins or orbitals brings, so the crystal may be unstable against one.", "The hull is built from a list of measured and predicted phases of these elements, in the same method. Most of those were relaxed by a learned potential and then loosely by DFT, which in a few left the potential's cell as it was.", "In our tests the cohesive energies of 22 transition metals missed by 0.4 eV per atom on average, and a compound carries its elements' errors in proportion.", "The states at the Fermi level are averaged over about 0.1 eV.", "The formation energy is relative to hcp Y (ferromagnetic in r²SCAN, unlike the real metal; the moments lower that metal by about 40 meV per Y atom), bcc Nb and diamond Ge.", "r²SCAN can give a metal moments that are too large, or that the real one lacks, and can choose the wrong order."], "structure": {"cell": {"a": 3.996, "c": 15.864}, "sites": [["Y", "4e", 0, 0, 0.1761], ["Nb", "4c", 0, 0.5, 0], ["Ge", "4e", 0, 0, 0.376]], "relaxed_in": "r²SCAN", "before_relaxation": {"source": "a calculated one from the Alexandria database", "space_group": "I4/mmm", "cell": {"a": 4.017, "c": 15.824}, "sites": [["Y", "4e", 0, 0, 0.1754], ["Nb", "4c", 0, 0.5, 0], ["Ge", "4e", 0, 0, 0.3744]]}}, "values": {"formation_energy_eV_per_atom": -0.724, "energy_above_hull_meV_per_atom": 31, "cohesive_energy_eV_per_atom": 5.53, "band_gap_eV": 0.0, "states_at_fermi_level_per_eV_per_atom": 0.57, "unenhanced_sommerfeld_coefficient_mJ_per_K2_per_mol_of_atoms": 1.35, "density_g_per_cm3": 6.67, "volume_Å3_per_atom": 21.11, "magnetic_order": "antiferromagnetic", "kind_of_order_is_decided_in_this_method": true, "net_moment_μB_per_formula_unit": 0.0, "dimensions_of_bonding": 3, "is_polar": false, "nearest_neighbours_Å": {"Nb–Ge": 2.8, "Y–Ge": 2.94}, "neighbours": {"Y": "5 Ge (4 at 2.94 and 1 at 3.17 Å), 4 Nb at 3.44 Å and 4 Y at 3.67 Å", "Nb": "4 Ge at 2.80 Å, 4 Nb at 2.83 Å and 4 Y at 3.44 Å", "Ge": "4 Nb at 2.80 Å and 5 Y (4 at 2.94 and 1 at 3.17 Å)"}, "shortest_distances_of_other_pairs_Å": {"Ge–Ge": 3.93}, "lowest_mixture_of_other_formulas": [{"formula": "Y4Ge3", "space_group": "I-43d", "share_of_atoms": 0.583, "formation_energy_eV_per_atom": -1.013, "structure_is_by_analogy": true}, {"formula": "Nb2Ge", "space_group": "Pnma", "share_of_atoms": 0.25, "formation_energy_eV_per_atom": -0.511, "structure_is_from": "Alexandria"}, {"formula": "Nb", "share_of_atoms": 0.167}], "energy_above_that_mixture_meV_per_atom": -5}, "notes_on_the_results": {"notes": ["The crystal lies 31 meV per atom above another structure of this formula, one from OQMD in space group P4/nmm. That structure has a formation energy of −0.755 eV per atom and 21.2 Å³ per atom, and is listed with 6 atoms in its primitive cell. On its own mesh of k-points, that structure's gap is zero in r²SCAN."]}, "run_times": {"relaxation_and_ground_state": ["The learned potential PET-MAD, first guess at the structure, which DFT may not use (6 atoms): 11 s on 4 vCPUs (AMD EPYC).", "r²SCAN single point, 11 runs: from 6 s (6 atoms, 64 k-points, spin-polarised) to 29 s (12 atoms, 196 k-points, spin-polarised, light settings) on 4 vCPUs (AMD EPYC), summing to 2.7 min.", "r²SCAN single point, 5 runs (12 atoms, spin-polarised): from 10 s (200 k-points, light settings) to 27 s (288 k-points, light settings) on 16 vCPUs (AMD EPYC), summing to 95 s.", "r²SCAN relaxation, 2 runs (spin-polarised, 5 steps): 15 s (6 atoms, 400 k-points) and 26 s (12 atoms, 392 k-points) on 16 vCPUs (AMD EPYC).", "r²SCAN single point with band energies (12 atoms, 392 k-points, bands at 111 k-points, spin-polarised): 17 s on 16 vCPUs (AMD EPYC).", "Together these used 52 vCPU-minutes."]}}